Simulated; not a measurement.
{"formula": "Ca2MgI6", "space_group": "P-31m", "property": "band gap", "method": {"name": "HSE06, without phonons or spin–orbit coupling, but for the values that name the coupling", "program": "dft"}, "notes": ["HSE06's band edges were sought on its k-mesh, at points where the ground state's bands lie at or near their edges, and where its own levels pointed to a narrower gap. So a place that symmetry doesn't fix is usually taken from those bands, and is only rough.", "The change that spin–orbit coupling makes to the gap is from HSE06 made self-consistent with it.", "Coordinates of k are in the reciprocal axes of the conventional cell."], "structure": {"cell": {"a": 7.57, "c": 6.966}, "sites": [["Ca", "2c", "1/3", "2/3", 0], ["Mg", "1a", 0, 0, 0], ["I", "6k", 0.3162, 0, 0.2487]], "relaxed_in": "r²SCAN+rVV10", "starting_structure": "a calculated one from the Alexandria database"}, "values": {"band_gap_eV": 4.35, "gap_type": "indirect", "valence_top_at": "Γ", "conduction_bottom_at": "near k = (0.67, −0.33, 0.33)", "least_direct_gap_eV": 4.42, "least_direct_gap_at": "Γ", "band_gap_with_spin_orbit_eV": 4.03, "least_direct_gap_with_spin_orbit_eV": 4.1}, "ground_state": {"method": "r²SCAN+rVV10", "program": "dft", "energy_above_hull_meV_per_atom": 10, "band_gap_eV": 3.83, "band_gap_with_spin_orbit_eV": 3.54, "magnetic_order": "none"}, "notes_on_the_results": {"on_the_method": {"known_error": "In our tests on ten ionic halides to which it gave 4 to 6 eV, HSE06 was 1.1 to 2.6 eV narrower than the measured band gap."}}, "run_times": {"this_property": ["HSE06 single point with band energies (9 atoms, 3×3×3 k-mesh, bands at 6 k-points): 37 s on 16 vCPUs (Intel Xeon).", "HSE06 single point (9 atoms, 12 k-points): 5 s on 16 vCPUs (AMD EPYC).", "HSE06+SOC single point (9 atoms, 12 k-points): 29 s on 16 vCPUs (AMD EPYC).", "Together these used 19 vCPU-minutes."]}}